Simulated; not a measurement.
{"step": "CH3NCH2* → CH3NCH* + H*", "face": "RhAl(110)", "about": "Part of a network of reactions for the thermal atomic layer deposition of RhAl on itself. The slab was cut from the crystal at rev-vdW-DF2's lattice (a = 2.990 Å), and is 6.4 Å thick, with its lowest 50% of atoms held and Al and Rh outermost. In rev-vdW-DF2 it had the lowest surface energy of 8 endings of 5 low-index faces that aren't polar, each in its smallest cell, at chemical potentials midway between those of the film's equilibria with its two neighbouring solids. In rev-vdW-DF2's tests of this slab with Cl, CO and an adatom, a finer k-mesh than the energies' moved an energy of adsorption by up to 0.04 eV (2.3%), a wider cell (where the site was the same) by 0.009 eV (0.5%), and more held layers by 0.06 eV (3.7%), where the percentages are of those energies' mean size.", "method": "Plane-wave PAW DFT in our DFT code. rev-vdW-DF2 made the structures and vibrations, from starts that learned potentials proposed, and r²SCAN+rVV10, optB88-vdW and RPBE are single points on those structures. optB88-vdW is close kin to rev-vdW-DF2, so their agreement shows little, and RPBE has no dispersion, so it binds large fragments too weakly. A star marks what is adsorbed. Each fragment is alone in its cell on a clean face, where a film that grows is crowded and rough. Energies are electronic, with no zero-point energy unless they say so. The slab is Al32Rh32, with its lowest 32 atoms held, in a cell of 1.01 nm² by 22.5 Å, with a dipole correction. Its k-mesh is 2×2 shifted for structures and 3×3 for energies, which are extrapolated from a Gaussian smearing of 0.2 eV. Each energy had a search for lower electronic states. rev-vdW-DF2's also tested for a magnet, and the other methods have spin only where it found one. Wavenumbers are with the slab held still, so by the reduced mass the stretch of a bond to one of its atoms is too low, by up to about half where that atom is much the lighter. Reactants and products are each at their lowest found, and apart, from runs that aren't among those timed here. Free molecules and solids were relaxed in rev-vdW-DF2 too, in cells and meshes of their own, and each method has one cutoff for them and the slab. Atoms count as bonded within 1.22 times the sum of their covalent radii plus 0.1 Å, and hollows of different stacking aren't told apart.", "search": "The learned potential PET-MAD began 18 scans and 40 guesses with the bonds half made, and refined the lowest, which it also tried at 24 other places. Another learned potential climbed from 32 copies of the lowest tops. DFT tried 2 of the lowest paths, and a lower one may exist. Moves between sites and conformers are taken to be faster than the step. One calculator jumped between all these structures, which is the likely cause of any warning on its trajectory's energy.", "known_errors": ["Against 15 barriers of small molecules on Ru, Rh, Ir and NiAl, derived from measurements (three are those of functionals that match molecular beams, one of them RPBE), the mean absolute error was 0.41 eV (46% of the mean size) in rev-vdW-DF2, 0.50 (55%) in r²SCAN+rVV10, 0.35 (39%) in optB88-vdW and 0.16 (18%) in RPBE. On average rev-vdW-DF2 put the 7 from the gas 0.56 eV (77%) too low, the 5 splittings on the surface 0.29 eV (31%) too low and the 3 recombinations 0.28 eV (22%) too high. In rev-vdW-DF2, 29 differences between them of over 0.2 eV (0.87 on average) were 58% off, and 86% had the right sign. So rev-vdW-DF2 missed our pass mark (0.2 eV and 25%, with differences under 50% off and 85% right in sign). RPBE met it. Trends between faces are barely tested. No measured case had a halogen, a precursor or a large ligand, or was on Mo or a silicide.", "A random 162 steps were searched again on PET-MAD alone, about three times as hard and from another seed. In rev-vdW-DF2 its top was over 0.1 eV lower (about 14% of a typical barrier) in 24, and that much higher in 11. Only 10 of the lower ones were converged saddles that lead to the products, and those were at most 0.5 eV lower.", "As a test of the program alone, VASP made r²SCAN+rVV10 single points on the same structures for 1099 steps of smaller fragments without spin. Its barriers differed from our DFT code's by a mean 0.004 eV (0.6% of their mean size), and by at most 0.03."], "outcome": "The top is a saddle that was converged on DFT's forces, with a negative curvature along its mode. DFT relaxations from its two sides gave the structures before and after it. Those could stop at 0.05 eV/Å, so either may be a shelf and no true minimum.", "top_above_the_reactants_eV": {"rev-vdW-DF2": 0.24, "r²SCAN+rVV10": 0.15, "optB88-vdW": 0.36, "RPBE": 0.27, "range": "0.21 eV, 82% of their mean size (0.21 eV without RPBE)"}, "top_above_the_free_molecule_eV": {"rev-vdW-DF2": -1.09, "r²SCAN+rVV10": -1.32, "optB88-vdW": -0.96, "RPBE": -0.07, "range": "1.25 eV, 145% of their mean size (0.36 eV without RPBE)", "signs": "agree"}, "reaction_energy_eV": {"rev-vdW-DF2": -0.35, "r²SCAN+rVV10": -0.47, "optB88-vdW": -0.25, "RPBE": -0.33, "range": "0.22 eV, 63% of their mean size (0.22 eV without RPBE)", "signs": "agree"}, "rates": {"about": "By transition-state theory, at kT/h over the highest in free energy of the top and the two sides, with no tunnelling, diffusion or count of equivalent paths. Where two fragments meet, a constant is per site, and is to be multiplied by both coverages. The adsorbate's atoms vibrate harmonically on a rigid slab, with imaginary modes and those under 50 cm⁻¹ raised to that, which understates the entropy of what is loosely bound.", "°C": [200, 300, 400], "forward": {"rev-vdW-DF2_zero_point_change_to_the_top_eV": -0.13, "rev-vdW-DF2_prefactor_over_the_top_at_300_°C_per_s": "9.9e+12", "log10_rate_constant_per_s": {"rev-vdW-DF2": [11.8, 12.0, 12.2], "r²SCAN+rVV10": [12.7, 12.8, 12.9], "optB88-vdW": [10.6, 11.0, 11.4], "RPBE": [11.5, 11.8, 12.1], "range": [2.1, 1.8, 1.5], "range_without_RPBE": [2.1, 1.8, 1.5]}}, "backward": {"rev-vdW-DF2_zero_point_change_to_the_top_eV": 0.02, "rev-vdW-DF2_prefactor_over_the_top_at_300_°C_per_s": "5.7e+12", "log10_rate_constant_per_s": {"rev-vdW-DF2": [6.3, 7.4, 8.2], "r²SCAN+rVV10": [5.9, 7.2, 8.0], "optB88-vdW": [6.1, 7.3, 8.1], "RPBE": [6.2, 7.3, 8.2], "range": [0.4, 0.2, 0.2], "range_without_RPBE": [0.4, 0.2, 0.2]}}, "from_the_gas": {"about": "Of an ideal gas that is trapped at every collision, and then either leaves or takes this step, on 15 sites a nm².", "collisions_per_site_and_s_at_10_Pa": [12000.0, 11000.0, 10000.0], "log10_chance_per_collision": {"rev-vdW-DF2": [0.0, 0.0, 0.0], "r²SCAN+rVV10": [0.0, 0.0, 0.0], "optB88-vdW": [0.0, 0.0, 0.0], "RPBE": [-3.7, -3.8, -3.9], "range": [3.7, 3.8, 3.9], "range_without_RPBE": [0.0, 0.0, 0.0]}}}, "in_rev-vdW-DF2": {"apart": {"CH3NCH2*": "C to 1 Rh; N to 1 Al and 1 Rh", "CH3NCH*": "C to 2 Rh; N to 1 Al and 1 Rh", "H*": "H to 1 Al and 2 Rh"}, "along_the_path": {"before": {"eV_against_the_top_on_the_structures_mesh": -0.17, "parting_C1–H2_Å": 1.15, "bonded": "C to 2 Rh; H to 1 Rh; N to 1 Al and 1 Rh"}, "top": {"eV_against_the_top_on_the_structures_mesh": 0.0, "parting_C1–H2_Å": 1.54, "bonded": "C to 2 Rh; H to 1 Rh; N to 1 Al and 1 Rh"}, "after": {"eV_against_the_top_on_the_structures_mesh": -0.46, "parting_C1–H2_Å": 2.87, "bonded": "C to 2 Rh; H to 2 Rh; N to 1 Al and 1 Rh"}}, "at_the_top": {"bonds_to_the_slab_Å": {"C1–Rh(s)": [2.09, 2.22], "H2–Rh(s)": [1.65], "N4–Al(s)": [1.97], "N4–Rh(s)": [2.26]}, "own_bonds_Å": {"C1–H3": 1.1, "C1–N4": 1.37, "N4–C5": 1.47, "C5–H6": 1.1, "C5–H7": 1.1, "C5–H8": 1.1}, "bader_charge_e": -0.67, "bader_charges_e": {"C1": 0.2, "H2": -0.02, "H3": 0.05, "N4": -1.29, "C5": 0.31, "H6": 0.02, "H7": 0.03, "H8": 0.03}, "work_function_eV": {"clean": 5.05, "with_it": 4.23}, "d_band_centre_of_the_bonded_atoms_when_clean_eV": -1.61, "largest_move_of_a_slab_atom_Å": 0.19, "wavenumbers_cm-1": "716i 122 168 192 257 281 345 401 564 643 904 956 1087 1104 1251 1267 1393 1422 1438 1806 2922 2966 2993 3009", "structure_Å": "C1 0.00 0.00 1.55; H2 1.08 1.09 1.57; H3 -0.62 0.31 2.40; N4 0.56 -1.24 1.63; C5 0.36 -2.05 2.84; H6 -0.67 -1.96 3.21; H7 1.06 -1.71 3.62; H8 0.58 -3.10 2.62; Rh(s) 0.71 1.16 -0.03; Rh(s) -0.93 -1.21 -0.07; Al(s) 1.79 -1.47 0.11"}}, "notes": ["No barrier was sought between the gas and its adsorbed state."], "run_times": ["a search for a fragment's poses with the learned potential PET-MAD (72 atoms): 363 s on 16 vCPUs (AMD EPYC).", "a search for a step's saddles with the learned potential PET-MAD (72 atoms): 245 s on 16 vCPUs (AMD EPYC).", "rev-vdW-DF2 search for a saddle and its ends in our DFT code, with the learned potential PET-MAD choosing the steps (72 atoms): 1,157 s on 16 vCPUs (Intel Xeon).", "rev-vdW-DF2 relaxation of a slab in our DFT code (64 atoms): 21 s on 16 vCPUs (AMD EPYC).", "rev-vdW-DF2 single point on a slab in our DFT code, with a search for lower electronic states, 3 runs (64 to 72 atoms): 12 to 228 s each on 16 vCPUs (AMD EPYC, Intel Xeon).", "r²SCAN+rVV10 single point on a slab in our DFT code, with a search for lower electronic states, 2 runs (64 to 72 atoms): 55 to 100 s each on 16 vCPUs (AMD EPYC).", "optB88-vdW single point on a slab in our DFT code, with a search for lower electronic states, 2 runs (64 to 72 atoms): 19 to 36 s each on 16 vCPUs (AMD EPYC).", "RPBE single point on a slab in our DFT code, with a search for lower electronic states, 2 runs (64 to 72 atoms): 16 to 105 s each on 16 vCPUs (AMD EPYC, Intel Xeon).", "searches for saddles and their ends with a learned potential, and not DFT (72 atoms): 21 s on one shared H100.", "rev-vdW-DF2 force constants of an adsorbate by finite differences in our DFT code, 2 runs (72 atoms): 207 to 570 s each on 16 vCPUs (AMD EPYC, Intel Xeon)."]}